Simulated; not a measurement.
{"material": "amorphous SiO₂/largely crystalline HfO₂ with an oxide layer of 75% B and 25% La", "family": "dipole layers between amorphous silica and largely crystalline hafnia", "design": {"dopant": "B", "codopant": "La", "share": 25}, "added_cations_1e14_per_cm2": {"B": 5.44, "La": 1.81}, "method": "Learned potentials made this structure. NEP89 quenched the two films, and PET-MAD relaxed them, and then, with every mass set to 25 u, melted the middle of the stack at 5000 K, held it at 3200 K for 4.5 ps, cooled it to 1400 K in 9 ps and then to 100 K, and relaxed it. r²SCAN at 500 eV (PAW, Γ point, dipole correction) then relaxed it for up to 12 steps, towards 0.12 eV/Å. Atoms tagged 0 stayed where the potentials put them, and those tagged 2 moved as one body. The undoped stacks' and crystalline oxides' values were calculated beforehand in the DFT code, with the same PAW files. A threshold shift is the vacuum step of a blank, which is the same stack with a layer of HfO₂, less this stack's.", "check_against_measurements": "This method missed its check: for six elements, differences between mean shifts were 0.32 V off, where 0.25 was allowed and predicting no change gives 0.44. That supports a large change's direction, and not its size. The other quantities are unchecked.", "limits": "There is no silicon channel, gate metal or fixed charge, and the layer was put at the interface by hand. The potentials have no explicit long-range electrostatics. PET-MAD's energies favour large dipoles more than r²SCAN's do, so it probably exaggerates differences between layers. The slab's free faces can set its gap. The melt's height is fixed by an assumed volume for each oxide, which the added thickness mostly repeats.", "note": "This is one small glass. Its step scatters from glass to glass by 0.6 to 1.2 V, depending on the layer, so only the mean of many is a prediction. A state's shares are as the DFT code divides it among the atoms, and another division would give other shares.", "zero_of_the_shifts": "The blank only adds HfO₂ to HfO₂, which should shift nothing, yet its vacuum step lies 0.26 ± 0.05 V from that of the stack with no layer, for an unknown cause. So the zero of these shifts is unsure by about that much, and those from the blank were mostly more negative than the measured ones.", "threshold_shift_of_all_cells_V": {"mean": -0.348, "standard_error": 0.078, "cells": 126, "mean_from_the_stack_with_no_layer": -0.085}, "r2SCAN": {"vacuum_step_hafnia_less_silica_eV": -2.186, "slab_gap_eV": 3.641, "highest_filled_state_shares": {"O": 0.94, "Si": 0.01, "Hf": 0.03, "La": 0.02, "B": 0.0}, "lowest_empty_state_shares": {"O": 0.41, "Si": 0.0, "Hf": 0.59, "La": 0.0, "B": 0.0}, "threshold_shift_V": 0.56, "largest_force_left_eV_per_angstrom": 0.592, "dopants": {"B": {"effective_coordination_number": 2.98, "oxygen_bond_angstrom": 1.369, "share_of_its_oxygens_on_Si": 0.39, "share_of_its_oxygens_on_Hf": 0.61}, "La": {"effective_coordination_number": 5.82, "oxygen_bond_angstrom": 2.442, "share_of_its_oxygens_on_Si": 0.15, "share_of_its_oxygens_on_Hf": 0.92}}, "Si_O_Si_bridges": 41, "oxygens_on_one_Si": 14, "O_O_bonds": 0}, "structure_from_the_learned_potentials": {"cell_angstrom": [10.5, 10.5, 29.0], "elements": "O Si O O O O O O O O O O O Si Si Si O O Si Si O O O O Si Si O Si Si O Si O Si O O O O Si O Si Si O O O Si O O O O O Si O O O O O O O Si O Si O Si O O Si Si Si Si O O O O Hf O O O Hf O O O Hf O O Hf O O Hf Hf O O Hf O O O O Hf O O O O Hf Hf O Hf O Hf Hf O Hf O O O Hf O O Hf O O Hf O O O Hf Hf O Hf O O O O Hf Hf O O Hf O O O O O Hf O O O La O B O O La O O B O O B O B O O B O B", "tags": "10011000111011110011001000001110011011000111110101101001111000011100110012112122211122112221111112212122222121121222112122112111221221122111222111111111111111111111", "positions_angstrom": [[9.866, 8.048, 16.144], [8.002, 7.991, 6.121], [7.133, 3.147, 7.492], [7.915, 6.625, 9.588], [1.05, 5.955, 10.474], [8.863, 3.274, 5.584], [6.727, 7.056, 5.734], [1.797, 2.548, 8.571], [9.61, 5.007, 11.975], [5.277, 5.373, 12.859], [2.763, 8.014, 9.705], [3.029, 1.208, 6.657], [0.184, 9.661, 12.049], [4.067, 1.246, 14.366], [8.791, 4.032, 12.952], [6.105, 7.958, 14.437], [7.755, 9.486, 5.459], [6.931, 1.698, 5.235], [4.818, 4.933, 11.38], [4.001, 9.142, 12.547], [6.109, 5.636, 7.867], [7.339, 0.576, 7.595], [0.28, 3.364, 10.435], [2.779, 5.827, 8.473], [5.842, 5.8, 6.28], [6.678, 1.872, 8.362], [9.803, 2.257, 8.04], [6.895, 0.259, 6.037], [4.188, 8.791, 9.55], [1.592, 4.418, 12.614], [0.602, 4.669, 11.388], [10.271, 7.116, 8.252], [10.006, 3.238, 6.721], [5.584, 6.473, 14.956], [5.867, 1.43, 12.08], [5.298, 10.439, 6.039], [6.02, 5.296, 10.403], [7.35, 1.693, 11.413], [10.113, 4.796, 7.167], [2.876, 5.554, 6.873], [8.895, 7.682, 8.91], [7.146, 2.024, 9.857], [7.8, 3.062, 12.137], [4.353, 9.564, 10.993], [9.732, 10.178, 10.853], [1.191, 9.488, 14.553], [8.03, 8.326, 7.706], [3.554, 5.819, 10.976], [1.516, 6.285, 6.288], [3.981, 10.33, 13.65], [1.007, 8.757, 13.134], [4.183, 9.732, 8.205], [7.718, 1.146, 15.526], [0.881, 2.665, 6.072], [4.234, 6.1, 6.149], [9.272, 8.9, 9.947], [5.238, 8.233, 13.086], [2.528, 8.45, 12.558], [2.49, 6.428, 9.926], [3.01, 3.944, 6.679], [10.464, 6.344, 6.828], [6.355, 4.455, 5.465], [4.367, 0.51, 7.242], [3.913, 2.308, 13.154], [8.41, 0.463, 11.488], [6.339, 6.38, 9.283], [2.219, 2.569, 6.991], [7.271, 3.165, 5.879], [0.363, 2.221, 9.303], [5.417, 7.72, 9.382], [9.401, 7.14, 5.822], [5.075, 1.674, 8.145], [7.371, 4.575, 19.895], [9.174, 10.079, 23.337], [5.921, 0.194, 17.753], [0.729, 10.251, 18.727], [5.673, 8.616, 21.944], [7.464, 9.964, 16.756], [2.173, 0.839, 21.757], [2.174, 3.364, 21.945], [7.424, 0.873, 23.713], [9.305, 6.812, 14.687], [3.048, 4.13, 17.092], [9.096, 3.343, 19.024], [7.422, 7.497, 22.233], [3.922, 6.124, 23.705], [8.57, 0.298, 18.118], [5.519, 5.614, 19.78], [2.174, 10.081, 23.338], [3.925, 8.932, 23.765], [9.172, 0.833, 21.754], [5.461, 1.253, 19.38], [7.254, 2.169, 20.038], [5.443, 5.888, 17.804], [2.582, 1.486, 17.854], [9.703, 3.018, 13.89], [2.535, 3.376, 18.868], [3.924, 0.873, 23.708], [2.174, 8.614, 21.946], [4.106, 10.11, 19.502], [5.674, 6.09, 21.752], [9.616, 5.436, 19.731], [3.923, 2.248, 22.238], [9.173, 3.359, 21.949], [5.674, 4.833, 23.334], [7.42, 3.683, 23.763], [3.922, 7.5, 22.235], [2.221, 6.455, 19.577], [7.422, 8.931, 23.76], [5.048, 4.231, 16.798], [3.696, 2.079, 20.133], [0.425, 3.68, 23.763], [2.86, 9.93, 16.725], [5.674, 10.082, 23.337], [9.175, 8.61, 21.945], [0.421, 6.121, 23.713], [10.096, 1.419, 18.432], [0.136, 7.378, 13.373], [9.177, 6.083, 21.752], [2.281, 0.385, 19.704], [2.168, 6.088, 21.755], [3.924, 3.683, 23.763], [0.976, 2.147, 19.875], [1.338, 8.41, 16.251], [0.423, 7.494, 22.239], [3.638, 4.802, 19.749], [9.084, 3.483, 15.672], [2.327, 7.637, 18.028], [0.424, 8.93, 23.765], [7.423, 6.124, 23.705], [7.229, 8.241, 17.832], [2.173, 4.832, 23.336], [7.422, 2.246, 22.239], [0.377, 7.056, 20.171], [4.108, 7.245, 20.076], [0.424, 2.245, 22.237], [5.673, 3.366, 21.943], [8.765, 6.532, 18.41], [6.921, 3.302, 16.029], [7.08, 7.206, 19.961], [5.676, 0.84, 21.756], [9.174, 4.831, 23.337], [0.421, 0.871, 23.709], [8.153, 4.983, 14.117], [5.242, 2.936, 18.286], [4.59, 8.503, 17.793], [5.404, 1.667, 15.198], [5.104, 5.442, 14.187], [5.851, 9.003, 15.655], [1.014, 4.8, 19.11], [1.909, 4.715, 14.825], [10.124, 5.153, 15.763], [0.095, 0.769, 9.982], [6.674, 2.0, 15.552], [4.415, 4.48, 14.867], [2.118, 6.876, 15.418], [2.776, 0.782, 16.665], [7.698, 7.902, 14.224], [7.719, 7.368, 18.732], [4.673, 3.332, 11.221], [2.915, 1.504, 15.494], [7.855, 3.328, 19.597], [10.338, 2.365, 16.745], [4.824, 2.341, 12.134]]}, "structure_after_r2SCAN": {"cell_angstrom": [10.5, 10.5, 29.0], "elements": "O Si O O O O O O O O O O O Si Si Si O O Si Si O O O O Si Si O Si Si O Si O Si O O O O Si O Si Si O O O Si O O O O O Si O O O O O O O Si O Si O Si O O Si Si Si Si O O O O Hf O O O Hf O O O Hf O O Hf O O Hf Hf O O Hf O O O O Hf O O O O Hf Hf O Hf O Hf Hf O Hf O O O Hf O O Hf O O Hf O O O Hf Hf O Hf O O O O Hf Hf O O Hf O O O O O Hf O O O La O B O O La O O B O O B O B O O B O B", "tags": "10011000111011110011001000001110011011000111110101101001111000011100110012112122211122112221111112212122222121121222112122112111221221122111222111111111111111111111", "positions_angstrom": [[9.502, 8.056, 16.099], [8.002, 7.991, 6.121], [7.133, 3.147, 7.492], [7.904, 6.634, 9.601], [1.033, 5.909, 10.484], [8.863, 3.274, 5.584], [6.727, 7.056, 5.734], [1.797, 2.548, 8.571], [9.564, 4.952, 11.982], [5.279, 5.132, 12.825], [2.738, 7.969, 9.71], [3.029, 1.208, 6.657], [0.204, 9.709, 12.058], [4.028, 1.019, 14.25], [8.724, 3.954, 12.92], [5.987, 7.715, 14.298], [7.755, 9.486, 5.459], [6.931, 1.698, 5.235], [4.797, 4.81, 11.326], [3.945, 8.95, 12.467], [6.109, 5.636, 7.867], [7.339, 0.576, 7.595], [0.257, 3.325, 10.442], [2.779, 5.827, 8.473], [5.842, 5.8, 6.28], [6.678, 1.872, 8.362], [9.803, 2.257, 8.04], [6.895, 0.259, 6.037], [4.159, 8.748, 9.511], [1.531, 4.372, 12.627], [0.56, 4.628, 11.386], [10.271, 7.116, 8.252], [10.006, 3.238, 6.721], [5.426, 6.284, 14.88], [5.841, 1.337, 12.036], [5.298, 10.439, 6.039], [6.0, 5.233, 10.376], [7.325, 1.632, 11.397], [10.113, 4.796, 7.167], [2.876, 5.554, 6.873], [8.895, 7.682, 8.91], [7.15, 1.994, 9.852], [7.709, 3.026, 12.111], [4.296, 9.493, 10.967], [9.743, 10.171, 10.845], [1.017, 9.308, 14.617], [8.03, 8.326, 7.706], [3.539, 5.736, 10.972], [1.516, 6.285, 6.288], [4.078, 10.106, 13.573], [0.896, 8.689, 13.128], [4.183, 9.732, 8.205], [7.482, 0.483, 15.253], [0.881, 2.665, 6.072], [4.234, 6.1, 6.149], [9.283, 8.885, 9.958], [5.161, 7.96, 12.925], [2.437, 8.347, 12.588], [2.474, 6.38, 9.934], [3.01, 3.944, 6.679], [10.464, 6.344, 6.828], [6.355, 4.455, 5.465], [4.367, 0.51, 7.242], [3.838, 2.105, 13.067], [8.413, 0.436, 11.485], [6.334, 6.354, 9.289], [2.219, 2.569, 6.991], [7.271, 3.165, 5.879], [0.363, 2.202, 9.292], [5.39, 7.681, 9.375], [9.401, 7.14, 5.822], [5.075, 1.674, 8.145], [7.32, 3.923, 19.721], [9.079, 9.4, 23.092], [6.025, -0.505, 17.713], [0.714, 9.655, 18.203], [5.579, 7.936, 21.699], [7.608, 9.225, 16.379], [2.079, 0.159, 21.512], [2.08, 2.685, 21.7], [7.33, 0.193, 23.468], [9.304, 6.63, 14.646], [2.985, 3.556, 16.966], [9.0, 2.754, 18.709], [7.328, 6.818, 21.988], [3.828, 5.444, 23.46], [8.602, -0.209, 17.694], [5.439, 4.922, 19.53], [2.08, 9.402, 23.093], [3.83, 8.252, 23.52], [9.077, 0.154, 21.509], [5.44, 0.577, 19.18], [7.244, 1.511, 19.819], [5.411, 5.172, 17.568], [2.47, 0.967, 17.665], [9.654, 2.907, 13.802], [2.424, 2.785, 18.73], [3.83, 0.194, 23.463], [2.08, 7.934, 21.701], [3.985, 9.49, 19.29], [5.58, 5.41, 21.507], [9.507, 4.828, 19.495], [3.829, 1.569, 21.993], [9.079, 2.68, 21.704], [5.579, 4.153, 23.089], [7.326, 3.004, 23.518], [3.828, 6.82, 21.99], [2.137, 5.872, 19.332], [7.328, 8.252, 23.515], [4.983, 3.501, 16.596], [3.57, 1.417, 19.905], [0.33, 3.001, 23.518], [2.835, 9.481, 16.502], [5.58, 9.403, 23.092], [9.081, 7.931, 21.7], [0.326, 5.442, 23.468], [10.062, 0.92, 18.058], [-0.083, 7.375, 13.224], [9.083, 5.403, 21.508], [2.196, -0.25, 19.435], [2.074, 5.408, 21.51], [3.83, 3.003, 23.518], [0.824, 1.461, 19.664], [1.1, 8.258, 16.335], [0.329, 6.814, 21.994], [3.545, 4.182, 19.567], [9.062, 3.262, 15.617], [2.237, 7.162, 17.879], [0.33, 8.251, 23.52], [7.329, 5.445, 23.46], [7.093, 7.572, 17.555], [2.079, 4.152, 23.092], [7.328, 1.566, 21.994], [0.275, 6.442, 19.93], [4.031, 6.589, 19.844], [0.33, 1.566, 21.992], [5.579, 2.686, 21.698], [8.656, 5.883, 18.137], [7.042, 2.774, 15.933], [6.994, 6.547, 19.709], [5.582, 0.16, 21.511], [9.079, 4.151, 23.092], [0.327, 0.191, 23.464], [8.086, 4.874, 14.108], [5.234, 2.343, 18.186], [4.592, 7.976, 17.554], [5.287, 1.505, 15.196], [5.022, 5.217, 14.134], [5.687, 8.741, 15.505], [0.907, 4.191, 18.902], [1.803, 4.429, 14.859], [10.03, 4.955, 15.753], [0.103, 0.745, 9.958], [6.668, 1.508, 15.429], [4.317, 4.264, 14.802], [1.506, 6.623, 15.362], [2.732, 0.324, 16.462], [7.609, 7.718, 14.284], [7.595, 6.711, 18.459], [4.603, 3.211, 11.15], [2.838, 1.116, 15.346], [7.793, 2.686, 19.365], [10.328, 2.001, 16.464], [4.772, 2.214, 12.062]]}, "run_times": ["melt and quench of 2 cells with the learned potential PET-MAD, 64 runs (164 atoms): 2,804 to 8,060 s each on 4 vCPUs (AMD EPYC, Intel Xeon).", "r²SCAN relaxation, 128 runs (164 atoms): 140 to 1,223 s each on 16 vCPUs (AMD EPYC, Intel Xeon).", "HSE06 single point, 4 runs (164 atoms): 433 to 554 s each on 16 vCPUs (AMD EPYC)."]}